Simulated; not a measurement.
{"material": "amorphous Ta₂O₅ on SiGe₃", "family": "amorphous insulators on silicon, germanium and other cubic channels", "design": {"channel": "SiGe3", "host": "Ta", "guest": null, "share": 0.2, "nitrogen": 0}, "what": "one periodic stack of amorphous Ta₂O₅ and SiGe₃(001), with two interfaces", "formula": "Ta34Ge64O101Si24", "method": "A stack is periodic, with two abrupt interfaces on SiGe₃(001), and has no native oxide, interlayer, hydrogen or fixed charge. The insulator has just enough extra anions to take the electrons of the faces' cut bonds. The channel is an unstrained, ordered cell of eight atoms, and not a random alloy. The insulator was melted and quenched between the faces by the learned potential PET-MAD, with every mass set to 25 u, under restraints that keep the channel whole, its back bonds free of anions, the anions apart and the film unpolarised. Then r²SCAN relaxed it for up to about eight steps at one k-point, with the channel's inner planes held, and lined up the two sides by the potentials at their atoms. The insulator's edges are medians over 6 cells of the glass alone, which PET-MAD quenched and r²SCAN relaxed. They are from PBE0 with 1/ε∞ of exact exchange, in one snapshot of PET-MAD's zero-point and 300 K vibrations. The channel's edges are HSE06's at r²SCAN's lattice, with the valence edge raised as spin–orbit coupling raises r²SCAN's. The code is our DFT code, but for the channel's lattice and spin–orbit shift and the glass's ε∞, which are VASP's.", "check_against_measurements": {"summary": "This method failed its check, against internal photoemission from one group on 12 channels and photoemission from seven groups on silicon. Between channels, a change in the insulator's conduction edge over the channel's valence edge was 0.68 eV off (root mean square), where 0.5 was allowed and predicting no change gives 0.70. A change of insulator was 0.69 eV off for electrons, against 0.64, and 0.87 for holes, against 0.92. Without silica, both were about twice as far off as predicting no change. Against internal photoemission, the conduction edges of insulators other than silica lay 0.5 eV too low on silicon, on average, and 0.5 eV too high on germanium. Barriers for holes were 0.7 eV too high on average, and Al₂O₃'s and HfO₂'s on silicon 0.9 to 2.3 eV too high. Nine of the alloy channels weren't compared, SiGe among them. The channel's gap, which the barrier for electrons subtracts, is unchecked, as are the density, the permittivity and the bonds.", "properties": {}}, "caveats": ["The potential feels no long-range field, and it sets where the ions near the interface end up, and so the interface's dipole. Melting eight pairs again in r²SCAN moved their mean barriers by up to 0.7 eV, and the standard errors leave that out.", "A stack has a gap if r²SCAN gives it over 0.3 eV at its one k-point. The others are averaged in, and the mean is unsound if they are the majority.", "By our own rule, a cell is partly crystallised if its cations' strongest Bragg peak is over half a perfect crystal's. Glassy ones have 0.15 to 0.4 of it, and some lie between.", "The hybrid's gaps of these glasses can miss those of real films by about 2 eV either way. Silica's is 9.9 eV against a measured 8.9 (Afanas'ev and Stesmans, 2000)."], "this_stack": {"electron_barrier_ev": 1.427, "hole_barrier_ev": 3.435, "r2scan_gap_at_one_k_point_ev": 0.938}, "mean_of_all_stacks": {"electron_barrier_ev": 1.338, "hole_barrier_ev": 3.524, "percent_with_a_gap": 100.0}, "partly_crystallised": false, "strongest_bragg_peak_of_the_cations": 0.262, "mean_atom_of_the_channel_faces": {"bonds_to_insulator_anions": 2.0, "bonds_to_insulator_cations": 0.0, "bonds_along_the_face": 0.0, "share_with_under_four_bonds": 0.062}, "largest_force_left_ev_angstrom": 0.049, "quench_ps": 13.8, "structure_from_learned_potential": {"lattice_angstrom": [[11.229, 0.0, 0.0], [0.0, 11.229, 0.0], [0.0, 0.0, 31.898]], "sites_fractional": [["Ge", 0.0626, 0.0562, 0.4386], ["Ge", 0.2653, 0.2761, 0.4289], ["Ge", 0.9874, 0.4979, 0.4347], ["Ge", 0.263, 0.7655, 0.4282], ["Ge", 0.4552, 0.9816, 0.443], ["Ge", 0.777, 0.27, 0.4378], ["Ge", 0.4817, 0.4848, 0.4306], ["Ge", 0.6808, 0.7069, 0.4483], ["Ge", 0.3758, 0.1253, 0.3922], ["Ge", 0.376, 0.6259, 0.3881], ["Ge", 0.8838, 0.1189, 0.3975], ["Ge", 0.855, 0.6367, 0.3999], ["Si", 0.1276, 0.3927, 0.3907], ["Si", 0.1297, 0.8937, 0.3927], ["Si", 0.6281, 0.3726, 0.394], ["Si", 0.6148, 0.8751, 0.4023], ["Si", 0.2525, 0.0037, 0.3492], ["Si", 0.2508, 0.5041, 0.3484], ["Si", 0.7479, 0.9937, 0.3564], ["Si", 0.7496, 0.5019, 0.3529], ["Ge", 0.0019, 0.2535, 0.3522], ["Ge", 0.9963, 0.7572, 0.3553], ["Ge", 0.5061, 0.2495, 0.3512], ["Ge", 0.5072, 0.7573, 0.3513], ["Ge", 0.1264, 0.1236, 0.308], ["Ge", 0.3736, 0.3764, 0.308], ["Ge", 0.1264, 0.6236, 0.308], ["Ge", 0.3736, 0.8764, 0.308], ["Ge", 0.6264, 0.1236, 0.308], ["Ge", 0.8736, 0.3764, 0.308], ["Ge", 0.6264, 0.6236, 0.308], ["Ge", 0.8736, 0.8764, 0.308], ["Ge", 0.0014, 0.9986, 0.263], ["Ge", 0.2486, 0.2514, 0.263], ["Ge", 0.0014, 0.4986, 0.263], ["Ge", 0.2486, 0.7514, 0.263], ["Ge", 0.5014, 0.9986, 0.263], ["Ge", 0.7486, 0.2514, 0.263], ["Ge", 0.5014, 0.4986, 0.263], ["Ge", 0.7486, 0.7514, 0.263], ["Ge", 0.3736, 0.1236, 0.219], ["Ge", 0.3736, 0.6236, 0.219], ["Ge", 0.8736, 0.1236, 0.219], ["Ge", 0.8736, 0.6236, 0.219], ["Si", 0.1264, 0.3764, 0.219], ["Si", 0.1264, 0.8764, 0.219], ["Si", 0.6264, 0.3764, 0.219], ["Si", 0.6264, 0.8764, 0.219], ["Si", 0.2486, 0.9986, 0.176], ["Si", 0.2486, 0.4986, 0.176], ["Si", 0.7486, 0.9986, 0.176], ["Si", 0.7486, 0.4986, 0.176], ["Ge", 0.0014, 0.2514, 0.176], ["Ge", 0.0014, 0.7514, 0.176], ["Ge", 0.5014, 0.2514, 0.176], ["Ge", 0.5014, 0.7514, 0.176], ["Ge", 0.1264, 0.1236, 0.132], ["Ge", 0.3736, 0.3764, 0.132], ["Ge", 0.1264, 0.6236, 0.132], ["Ge", 0.3736, 0.8764, 0.132], ["Ge", 0.6264, 0.1236, 0.132], ["Ge", 0.8736, 0.3764, 0.132], ["Ge", 0.6264, 0.6236, 0.132], ["Ge", 0.8736, 0.8764, 0.132], ["Ge", 0.9895, 0.0082, 0.0887], ["Ge", 0.2515, 0.2557, 0.0823], ["Ge", 0.0036, 0.4938, 0.0849], ["Ge", 0.2491, 0.7502, 0.0891], ["Ge", 0.4961, 0.0063, 0.0836], ["Ge", 0.7487, 0.2518, 0.0839], ["Ge", 0.5012, 0.5034, 0.0868], ["Ge", 0.7472, 0.7475, 0.0855], ["Ge", 0.3812, 0.1412, 0.0337], ["Ge", 0.3354, 0.5895, 0.0458], ["Ge", 0.8589, 0.112, 0.0377], ["Ge", 0.8818, 0.6232, 0.042], ["Si", 0.1189, 0.3713, 0.0352], ["Si", 0.1247, 0.8866, 0.0525], ["Si", 0.6326, 0.3897, 0.0418], ["Si", 0.61, 0.8647, 0.0422], ["Si", 0.233, 0.0058, 0.0059], ["Si", 0.1645, 0.4953, 0.9759], ["Si", 0.7541, 0.9518, 0.9986], ["Si", 0.7678, 0.4966, 0.998], ["Ge", 0.0217, 0.2006, 0.9935], ["Ge", 0.9983, 0.7781, 0.0046], ["Ge", 0.5178, 0.3024, 0.9841], ["Ge", 0.4514, 0.7359, 0.0077], ["O", 0.2707, 0.4148, 0.7891], ["O", 0.0592, 0.6255, 0.5772], ["O", 0.7125, 0.5794, 0.9604], ["O", 0.7041, 0.2476, 0.8301], ["Ta", 0.8233, 0.4158, 0.6208], ["Ta", 0.2364, 0.0774, 0.8199], ["Ta", 0.2248, 0.7726, 0.8457], ["Ta", 0.6785, 0.8565, 0.5492], ["O", 0.3479, 0.2442, 0.7049], ["O", 0.2733, 0.239, 0.8372], ["O", 0.7294, 0.7962, 0.5996], ["Ta", 0.2491, 0.1208, 0.7012], ["O", 0.3922, 0.0357, 0.8343], ["O", 0.0854, 0.1889, 0.6987], ["O", 0.2186, 0.66, 0.7988], ["O", 0.9971, 0.8474, 0.5949], ["Ta", 0.5081, 0.9145, 0.824], ["Ta", 0.7123, 0.5992, 0.9006], ["O", 0.6763, 0.8576, 0.7229], ["O", 0.2213, 0.8754, 0.8963], ["O", 0.852, 0.3991, 0.9743], ["O", 0.2045, 0.9108, 0.556], ["O", 0.1098, 0.6917, 0.6597], ["O", 0.1772, 0.6602, 0.4562], ["O", 0.8693, 0.8685, 0.9967], ["Ta", 0.5218, 0.2556, 0.7315], ["O", 0.0654, 0.4659, 0.9396], ["O", 0.1747, 0.6375, 0.9834], ["O", 0.6029, 0.2209, 0.9471], ["O", 0.8953, 0.5591, 0.8881], ["Ta", 0.6581, 0.2561, 0.8904], ["O", 0.6751, 0.9962, 0.6406], ["O", 0.8766, 0.336, 0.6709], ["O", 0.1926, 0.9104, 0.8147], ["O", 0.5141, 0.4094, 0.7143], ["O", 0.3067, 0.1683, 0.5494], ["O", 0.3153, 0.7321, 0.6157], ["O", 0.4451, 0.583, 0.6631], ["O", 0.737, 0.4038, 0.9005], ["O", 0.0217, 0.9973, 0.4863], ["O", 0.2793, 0.6992, 0.5296], ["O", 0.2216, 0.0958, 0.7608], ["Ta", 0.3966, 0.3477, 0.8294], ["O", 0.2125, 0.1111, 0.6386], ["O", 0.5032, 0.2759, 0.8691], ["O", 0.3899, 0.98, 0.5893], ["O", 0.4056, 0.7013, 0.9541], ["Ta", 0.1685, 0.5232, 0.7696], ["O", 0.3642, 0.004, 0.6848], ["O", 0.8342, 0.935, 0.538], ["O", 0.0613, 0.8069, 0.9538], ["O", 0.3593, 0.8612, 0.458], ["O", 0.7739, 0.2569, 0.4938], ["O", 0.7475, 0.4586, 0.5618], ["O", 0.7372, 0.5937, 0.834], ["O", 0.9016, 0.2482, 0.7627], ["Ta", 0.1179, 0.474, 0.5887], ["O", 0.5802, 0.5856, 0.4601], ["O", 0.5112, 0.4875, 0.8054], ["O", 0.7006, 0.9629, 0.9523], ["O", 0.4625, 0.0574, 0.4914], ["O", 0.8659, 0.7322, 0.7819], ["Ta", 0.6155, 0.6021, 0.789], ["O", 0.5494, 0.268, 0.5359], ["O", 0.6756, 0.4469, 0.6492], ["O", 0.1164, 0.0951, 0.863], ["O", 0.7057, 0.7663, 0.4987], ["Ta", 0.1238, 0.6359, 0.5129], ["Ta", 0.2159, 0.0667, 0.583], ["O", 0.8842, 0.5733, 0.6289], ["Ta", 0.9984, 0.9285, 0.5403], ["O", 0.6508, 0.0148, 0.7953], ["O", 0.5499, 0.6014, 0.8917], ["O", 0.6817, 0.2335, 0.7457], ["Ta", 0.2235, 0.7749, 0.9429], ["O", 0.2987, 0.8945, 0.98], ["O", 0.7745, 0.2515, 0.5937], ["Ta", 0.7683, 0.8771, 0.7798], ["O", 0.1884, 0.4719, 0.5373], ["O", 0.0137, 0.5333, 0.8033], ["O", 0.9773, 0.2281, 0.9395], ["O", 0.5209, 0.8568, 0.6619], ["O", 0.7531, 0.759, 0.9039], ["O", 0.3572, 0.4658, 0.8705], ["O", 0.5024, 0.1612, 0.6074], ["O", 0.0447, 0.7377, 0.8499], ["Ta", 0.2825, 0.6292, 0.6669], ["Ta", 0.7104, 0.3072, 0.5452], ["O", 0.6718, 0.6778, 0.6666], ["O", 0.9855, 0.3769, 0.5951], ["Ta", 0.476, 0.1175, 0.5487], ["Ta", 0.5948, 0.5446, 0.689], ["Ta", 0.7124, 0.8414, 0.6637], ["O", 0.3965, 0.7935, 0.8386], ["O", 0.2244, 0.49, 0.633], ["Ta", 0.9767, 0.3014, 0.7161], ["O", 0.9496, 0.3092, 0.8709], ["Ta", 0.9237, 0.6442, 0.83], ["Ta", 0.4009, 0.5407, 0.9201], ["O", 0.8937, 0.3715, 0.4331], ["O", 0.9235, 0.9793, 0.9053], ["O", 0.5145, 0.6683, 0.7379], ["O", 0.8489, 0.0049, 0.758], ["O", 0.0078, 0.5304, 0.4879], ["O", 0.0566, 0.0785, 0.5663], ["O", 0.1639, 0.1716, 0.455], ["Ta", 0.9731, 0.7214, 0.6313], ["O", 0.5972, 0.9429, 0.8729], ["O", 0.8999, 0.1129, 0.8286], ["O", 0.2448, 0.5566, 0.7184], ["Ta", 0.7713, 0.1504, 0.7889], ["Ta", 0.3483, 0.8076, 0.5671], ["O", 0.314, 0.7709, 0.7017], ["O", 0.257, 0.656, 0.8983], ["Ta", 0.5096, 0.0362, 0.6469], ["Ta", 0.9241, 0.4034, 0.9175], ["O", 0.5035, 0.4329, 0.9493], ["Ta", 0.4629, 0.8203, 0.7184], ["O", 0.8067, 0.8899, 0.8383], ["O", 0.6128, 0.0127, 0.5516], ["O", 0.0544, 0.4376, 0.7311], ["O", 0.8793, 0.8135, 0.6688], ["O", 0.0325, 0.7747, 0.5146], ["O", 0.6948, 0.5414, 0.7425], ["O", 0.3756, 0.3775, 0.4531], ["Ta", 0.7598, 0.9331, 0.8954], ["O", 0.4579, 0.2443, 0.7845], ["O", 0.4484, 0.9206, 0.7632], ["O", 0.615, 0.7781, 0.8011], ["O", 0.7612, 0.1226, 0.8939], ["O", 0.2874, 0.4568, 0.9544], ["O", 0.5109, 0.7986, 0.5521], ["Ta", 0.9633, 0.1301, 0.8815], ["O", 0.1368, 0.0891, 0.9808], ["O", 0.5497, 0.1338, 0.6906]]}, "structure_after_r2scan": {"lattice_angstrom": [[11.229, 0.0, 0.0], [0.0, 11.229, 0.0], [0.0, 0.0, 31.898]], "sites_fractional": [["Ge", 0.0638, 0.0564, 0.4401], ["Ge", 0.2643, 0.275, 0.4309], ["Ge", 0.9781, 0.4872, 0.435], ["Ge", 0.2704, 0.7668, 0.4286], ["Ge", 0.4571, 0.9807, 0.4451], ["Ge", 0.7779, 0.2662, 0.4375], ["Ge", 0.4832, 0.4827, 0.4319], ["Ge", 0.6801, 0.7034, 0.449], ["Ge", 0.3749, 0.1239, 0.394], ["Ge", 0.3777, 0.6234, 0.3886], ["Ge", 0.8858, 0.1188, 0.398], ["Ge", 0.8523, 0.6309, 0.4007], ["Si", 0.1266, 0.3912, 0.3924], ["Si", 0.1317, 0.8925, 0.3948], ["Si", 0.6293, 0.3705, 0.395], ["Si", 0.6153, 0.8733, 0.4042], ["Si", 0.2518, 0.0025, 0.3497], ["Si", 0.2491, 0.5028, 0.3489], ["Si", 0.7493, 0.9931, 0.3565], ["Si", 0.7478, 0.5001, 0.3525], ["Ge", 0.0025, 0.2535, 0.3523], ["Ge", 0.9961, 0.7557, 0.356], ["Ge", 0.5056, 0.2483, 0.3517], ["Ge", 0.5077, 0.7573, 0.3515], ["Ge", 0.1264, 0.1236, 0.308], ["Ge", 0.3736, 0.3764, 0.308], ["Ge", 0.1264, 0.6236, 0.308], ["Ge", 0.3736, 0.8764, 0.308], ["Ge", 0.6264, 0.1236, 0.308], ["Ge", 0.8736, 0.3764, 0.308], ["Ge", 0.6264, 0.6236, 0.308], ["Ge", 0.8736, 0.8764, 0.308], ["Ge", 0.0014, 0.9986, 0.263], ["Ge", 0.2486, 0.2514, 0.263], ["Ge", 0.0014, 0.4986, 0.263], ["Ge", 0.2486, 0.7514, 0.263], ["Ge", 0.5014, 0.9986, 0.263], ["Ge", 0.7486, 0.2514, 0.263], ["Ge", 0.5014, 0.4986, 0.263], ["Ge", 0.7486, 0.7514, 0.263], ["Ge", 0.3736, 0.1236, 0.219], ["Ge", 0.3736, 0.6236, 0.219], ["Ge", 0.8736, 0.1236, 0.219], ["Ge", 0.8736, 0.6236, 0.219], ["Si", 0.1264, 0.3764, 0.219], ["Si", 0.1264, 0.8764, 0.219], ["Si", 0.6264, 0.3764, 0.219], ["Si", 0.6264, 0.8764, 0.219], ["Si", 0.2486, 0.9986, 0.176], ["Si", 0.2486, 0.4986, 0.176], ["Si", 0.7486, 0.9986, 0.176], ["Si", 0.7486, 0.4986, 0.176], ["Ge", 0.0014, 0.2514, 0.176], ["Ge", 0.0014, 0.7514, 0.176], ["Ge", 0.5014, 0.2514, 0.176], ["Ge", 0.5014, 0.7514, 0.176], ["Ge", 0.1264, 0.1236, 0.132], ["Ge", 0.3736, 0.3764, 0.132], ["Ge", 0.1264, 0.6236, 0.132], ["Ge", 0.3736, 0.8764, 0.132], ["Ge", 0.6264, 0.1236, 0.132], ["Ge", 0.8736, 0.3764, 0.132], ["Ge", 0.6264, 0.6236, 0.132], ["Ge", 0.8736, 0.8764, 0.132], ["Ge", 0.9903, 0.0059, 0.0891], ["Ge", 0.2526, 0.2538, 0.083], ["Ge", 0.0033, 0.493, 0.0862], ["Ge", 0.2538, 0.7476, 0.0891], ["Ge", 0.4962, 0.0049, 0.0843], ["Ge", 0.7494, 0.2497, 0.085], ["Ge", 0.5033, 0.501, 0.0885], ["Ge", 0.7484, 0.7461, 0.0866], ["Ge", 0.3811, 0.1385, 0.034], ["Ge", 0.3325, 0.5743, 0.0478], ["Ge", 0.8551, 0.1082, 0.0388], ["Ge", 0.8823, 0.6218, 0.0426], ["Si", 0.1179, 0.3697, 0.0376], ["Si", 0.1278, 0.8841, 0.0538], ["Si", 0.6329, 0.3874, 0.0439], ["Si", 0.6078, 0.859, 0.0436], ["Si", 0.23, 0.007, 0.0073], ["Si", 0.1608, 0.4932, 0.9791], ["Si", 0.7538, 0.9455, 0.0017], ["Si", 0.7671, 0.492, 0.0003], ["Ge", 0.0166, 0.2005, 0.9978], ["Ge", 0.0007, 0.777, 0.0071], ["Ge", 0.5186, 0.2967, 0.9879], ["Ge", 0.4564, 0.7145, 0.0119], ["O", 0.2685, 0.4025, 0.791], ["O", 0.0623, 0.6104, 0.5771], ["O", 0.7124, 0.5722, 0.962], ["O", 0.7044, 0.2405, 0.8327], ["Ta", 0.8236, 0.4011, 0.62], ["Ta", 0.2366, 0.0644, 0.8229], ["Ta", 0.227, 0.7589, 0.8474], ["Ta", 0.6834, 0.8459, 0.5512], ["O", 0.3501, 0.2244, 0.7067], ["O", 0.275, 0.2272, 0.8394], ["O", 0.7375, 0.7839, 0.6012], ["Ta", 0.2494, 0.1023, 0.704], ["O", 0.392, 0.0234, 0.8366], ["O", 0.0904, 0.1793, 0.7028], ["O", 0.2205, 0.6474, 0.7997], ["O", 0.0042, 0.8341, 0.5953], ["Ta", 0.5106, 0.9031, 0.8255], ["Ta", 0.7094, 0.5931, 0.902], ["O", 0.7059, 0.848, 0.7254], ["O", 0.2174, 0.8642, 0.8969], ["O", 0.8493, 0.3904, 0.9782], ["O", 0.212, 0.9002, 0.5567], ["O", 0.108, 0.6692, 0.6597], ["O", 0.1916, 0.6593, 0.4584], ["O", 0.8689, 0.8624, 0.999], ["Ta", 0.5218, 0.2439, 0.7332], ["O", 0.0571, 0.4665, 0.9441], ["O", 0.1715, 0.6355, 0.9861], ["O", 0.6017, 0.2164, 0.95], ["O", 0.8923, 0.5527, 0.8905], ["Ta", 0.6561, 0.249, 0.8932], ["O", 0.6803, 0.9823, 0.644], ["O", 0.8793, 0.3243, 0.6709], ["O", 0.1929, 0.8974, 0.817], ["O", 0.5136, 0.3972, 0.7152], ["O", 0.3097, 0.1608, 0.5561], ["O", 0.3188, 0.7255, 0.6193], ["O", 0.4462, 0.5742, 0.6655], ["O", 0.7364, 0.3956, 0.9038], ["O", 0.0232, 0.9966, 0.4884], ["O", 0.2857, 0.6821, 0.5342], ["O", 0.2253, 0.0799, 0.7637], ["Ta", 0.3949, 0.3395, 0.8316], ["O", 0.2124, 0.0854, 0.6428], ["O", 0.5015, 0.269, 0.8715], ["O", 0.3946, 0.9686, 0.5929], ["O", 0.4033, 0.6948, 0.9581], ["Ta", 0.1695, 0.5116, 0.7701], ["O", 0.368, 0.9819, 0.6897], ["O", 0.8383, 0.9261, 0.5407], ["O", 0.0603, 0.8022, 0.9554], ["O", 0.3637, 0.8586, 0.4609], ["O", 0.7518, 0.2285, 0.4918], ["O", 0.7482, 0.4427, 0.5619], ["O", 0.7344, 0.5832, 0.836], ["O", 0.9011, 0.2411, 0.7641], ["Ta", 0.1222, 0.4589, 0.5864], ["O", 0.5787, 0.5842, 0.4623], ["O", 0.5073, 0.4835, 0.8077], ["O", 0.6995, 0.9554, 0.9554], ["O", 0.4631, 0.0524, 0.4953], ["O", 0.8706, 0.7229, 0.786], ["Ta", 0.6132, 0.5956, 0.7901], ["O", 0.5472, 0.2595, 0.5427], ["O", 0.6769, 0.4346, 0.6504], ["O", 0.1185, 0.0851, 0.867], ["O", 0.7082, 0.7588, 0.5005], ["Ta", 0.1293, 0.6282, 0.5119], ["Ta", 0.2194, 0.0513, 0.5862], ["O", 0.8812, 0.56, 0.6277], ["Ta", 0.0023, 0.9208, 0.5408], ["O", 0.6551, 0.0064, 0.7974], ["O", 0.5461, 0.5909, 0.895], ["O", 0.6818, 0.2265, 0.7481], ["Ta", 0.2229, 0.7723, 0.9454], ["O", 0.2913, 0.8999, 0.9789], ["O", 0.7778, 0.2375, 0.5934], ["Ta", 0.7766, 0.8696, 0.7832], ["O", 0.1872, 0.4589, 0.5343], ["O", 0.0164, 0.5201, 0.8056], ["O", 0.9736, 0.2246, 0.9431], ["O", 0.5286, 0.8413, 0.6667], ["O", 0.7459, 0.7526, 0.9066], ["O", 0.3542, 0.454, 0.8735], ["O", 0.5075, 0.1484, 0.6127], ["O", 0.0494, 0.7202, 0.8525], ["Ta", 0.2803, 0.6116, 0.6666], ["Ta", 0.7108, 0.2909, 0.5446], ["O", 0.6789, 0.6648, 0.6697], ["O", 0.9872, 0.3665, 0.5953], ["Ta", 0.4779, 0.1061, 0.5525], ["Ta", 0.597, 0.5323, 0.69], ["Ta", 0.7223, 0.8271, 0.6669], ["O", 0.3992, 0.7829, 0.8411], ["O", 0.2314, 0.4772, 0.6307], ["Ta", 0.9769, 0.2912, 0.717], ["O", 0.955, 0.3045, 0.8745], ["Ta", 0.9261, 0.6296, 0.8327], ["Ta", 0.396, 0.5337, 0.9228], ["O", 0.8948, 0.3624, 0.4503], ["O", 0.9209, 0.977, 0.9096], ["O", 0.515, 0.6663, 0.7395], ["O", 0.8592, 0.9999, 0.7643], ["O", 0.0091, 0.5352, 0.4864], ["O", 0.0603, 0.0654, 0.5699], ["O", 0.1633, 0.1718, 0.4582], ["Ta", 0.9746, 0.7054, 0.6298], ["O", 0.5968, 0.9368, 0.8748], ["O", 0.8996, 0.1108, 0.8328], ["O", 0.2477, 0.5375, 0.7185], ["Ta", 0.7725, 0.1445, 0.7913], ["Ta", 0.353, 0.7948, 0.5692], ["O", 0.2978, 0.7543, 0.7042], ["O", 0.2607, 0.6487, 0.9008], ["Ta", 0.5163, 0.0219, 0.6504], ["Ta", 0.9213, 0.396, 0.921], ["O", 0.4969, 0.4269, 0.9541], ["Ta", 0.4446, 0.8111, 0.7184], ["O", 0.8108, 0.8825, 0.8425], ["O", 0.616, 0.0026, 0.5555], ["O", 0.0519, 0.428, 0.7324], ["O", 0.8888, 0.7971, 0.6697], ["O", 0.0415, 0.7695, 0.5155], ["O", 0.6918, 0.5298, 0.7442], ["O", 0.3769, 0.3755, 0.4549], ["Ta", 0.7581, 0.9281, 0.8983], ["O", 0.4616, 0.2382, 0.7867], ["O", 0.4506, 0.905, 0.7655], ["O", 0.6201, 0.7709, 0.804], ["O", 0.7569, 0.1154, 0.897], ["O", 0.2808, 0.4502, 0.9566], ["O", 0.5165, 0.7873, 0.5564], ["Ta", 0.9661, 0.1248, 0.8849], ["O", 0.1305, 0.0907, 0.9845], ["O", 0.5528, 0.1113, 0.6966]]}, "definitions": "The barrier for holes is the channel's valence edge less the insulator's, and that for electrons is the insulator's conduction edge less the channel's. By our own rule, the glass's valence edge passes over one filled level for every 20 anions, which in oxides usually puts it 0.2 to 0.7 eV under the highest, and with nitrogen can put it further. Its conduction edge passes over up to as many empty levels that are spread over fewer than ten atoms.", "run_times": ["r²SCAN and HSE06 on the channel's crystal in our DFT code (8 atoms): 227 s on 16 vCPUs (AMD EPYC).", "melt, quench and vibrations of the glass with PET-MAD, 6 runs (98 atoms): 900 to 1,981 s each on 4 vCPUs (AMD EPYC, Intel Xeon).", "r²SCAN relaxation of the glass in our DFT code, 6 runs (98 atoms): 135 to 507 s each on 16 vCPUs (AMD EPYC, Intel Xeon).", "levels of the glass in our DFT code, once with HSE06 and twice with dielectric-dependent PBE0, 6 runs (98 atoms): 205 to 414 s each on 16 vCPUs (AMD EPYC).", "melt and quench of the insulator on the channel with PET-MAD, 10 runs (223 atoms): 582 to 1,497 s each on 16 vCPUs (AMD EPYC, Intel Xeon).", "r²SCAN relaxation of the stack in our DFT code, 10 runs (223 atoms): 195 to 1,107 s each on 16 vCPUs (AMD EPYC, Intel Xeon)."]}